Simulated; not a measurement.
{"material": "amorphous Al₀.₈Zr₀.₂O₁.₁₆N₀.₂₉ on 4H-SiC", "family": "amorphous insulators on GaN and silicon carbide", "design": {"channel": "4H-SiC", "host": "Al", "guest": "Zr", "share": 0.2, "nitrogen": 0.2}, "what": "one cell of amorphous Al₀.₈Zr₀.₂O₁.₁₆N₀.₂₉", "formula": "Al40Zr10N14O59", "method": "Quenched from the melt with the learned potential PET-MAD, which also gave the vibrations, and relaxed with its cell in r²SCAN (our DFT code). The gap with vibrations is from one snapshot, so its difference from the gap at rest is noisy. A gap is at Γ. It passes over one filled level for every 20 anions, and up to as many empty ones that are spread over fewer than ten atoms. The optical permittivity is from r²SCAN in VASP.", "check_against_measurements": {"summary": "Barriers for holes were compared with 18 photoemission values from three groups, mostly of simple oxides on GaN. A change of insulator within one group's values was 0.63 eV off, against 1.03 eV for predicting no change, but among the metal oxides alone it was hardly better than predicting no change. Barriers for electrons failed the same check (1.6 eV off, no better than no change), and oxynitrides, the interface's own dipole and the other properties are unchecked.", "properties": {"barrier for holes": {"bar": "missed, with an error in a change of 0.63 eV, where 0.5 was allowed and predicting no change gives 1.03", "least_change_taken_as_resolved": "0.65 eV"}}, "failed": {"barrier for electrons": "an error in a change of 1.63 eV, against a bar of 0.50 and 1.60 for predicting no change"}}, "known_limit": "Against 12 measured cases on GaN and SiC, ten of this method's conduction edges were within about 0.8 eV, as often high as low. MgO's was about 3 eV too low, and that of an oxide of Al and Ti 1.5 eV too high. So a change in the barrier for electrons between insulators was no better than predicting none.", "caveats": ["By our own rule, a cell is partly crystallised if its cations' strongest Bragg peak is over half a perfect crystal's. Glassy ones have 0.15 to 0.4 of it, and some lie between.", "The hybrid's gaps of these glasses can miss those of real films by about 2 eV either way. Silica's is 9.9 eV against a measured 8.9 (Afanas'ev and Stesmans, 2000), and MgO's barriers on GaN are 2.3 eV for holes and 0.1 for electrons, against a measured 1.2 and 2.8 (Supardan and colleagues, 2019)."], "quench_ps": 14.1, "partly_crystallised": false, "gap_ev": {"r2scan": 3.851, "hse06": 4.73, "dielectric_dependent_pbe0": 5.77, "dielectric_dependent_pbe0_with_vibrations": 5.699}, "cations": {"Al": {"anions_around": 4.3, "median_bond_angstrom": 1.812}, "Zr": {"anions_around": 6.2, "median_bond_angstrom": 2.16}}, "largest_force_left_ev_angstrom": 0.044, "structure_from_learned_potential": {"lattice_angstrom": [[11.273, 0.0, 0.0], [0.0, 11.273, 0.0], [0.0, 0.0, 11.273]], "sites_fractional": [["O", 0.3423, 0.5269, 0.8931], ["O", 0.6688, 0.109, 0.4086], ["N", 0.9673, 0.4253, 0.9378], ["O", 0.4505, 0.2357, 0.3209], ["Al", 0.3324, 0.3768, 0.9354], ["O", 0.3232, 0.6623, 0.6986], ["Al", 0.1737, 0.6972, 0.7625], ["O", 0.6459, 0.8791, 0.5377], ["Al", 0.0073, 0.1088, 0.8482], ["O", 0.0818, 0.7895, 0.6707], ["O", 0.249, 0.3076, 0.4254], ["O", 0.4094, 0.8925, 0.9778], ["Al", 0.6802, 0.7099, 0.5223], ["N", 0.1065, 0.578, 0.3001], ["Al", 0.5059, 0.0008, 0.0455], ["N", 0.2591, 0.9378, 0.7794], ["Al", 0.0864, 0.4017, 0.8327], ["Al", 0.1226, 0.9533, 0.6992], ["Al", 0.5141, 0.2295, 0.0113], ["Al", 0.7691, 0.9107, 0.6348], ["Zr", 0.4478, 0.3948, 0.2442], ["Zr", 0.6788, 0.1659, 0.2315], ["Al", 0.4345, 0.5889, 0.7825], ["Al", 0.2321, 0.2175, 0.7304], ["O", 0.4128, 0.6821, 0.0715], ["Al", 0.2833, 0.4284, 0.5204], ["Zr", 0.2182, 0.1878, 0.0672], ["O", 0.3326, 0.5399, 0.2592], ["Al", 0.1548, 0.6678, 0.4329], ["O", 0.8135, 0.4528, 0.1184], ["N", 0.0899, 0.3333, 0.1735], ["Al", 0.8818, 0.2753, 0.4446], ["O", 0.8027, 0.2806, 0.5793], ["N", 0.224, 0.1259, 0.2392], ["Zr", 0.1119, 0.2418, 0.3325], ["O", 0.9627, 0.5938, 0.5333], ["Al", 0.8383, 0.3204, 0.7381], ["Al", 0.181, 0.9504, 0.188], ["O", 0.5293, 0.0294, 0.7865], ["O", 0.191, 0.7862, 0.1669], ["O", 0.8749, 0.1844, 0.8256], ["O", 0.2176, 0.743, 0.9108], ["Al", 0.8418, 0.6037, 0.1616], ["Al", 0.2602, 0.8992, 0.929], ["N", 0.5884, 0.3026, 0.1351], ["O", 0.998, 0.3633, 0.6963], ["O", 0.628, 0.5025, 0.9671], ["N", 0.9721, 0.1468, 0.4045], ["O", 0.8011, 0.491, 0.7755], ["O", 0.5086, 0.7902, 0.2689], ["O", 0.0253, 0.9703, 0.2259], ["Al", 0.395, 0.9891, 0.7156], ["Zr", 0.6913, 0.0818, 0.8227], ["O", 0.3982, 0.8852, 0.5956], ["O", 0.9928, 0.3831, 0.4278], ["O", 0.0233, 0.1413, 0.0108], ["O", 0.5435, 0.6845, 0.8474], ["O", 0.9511, 0.6946, 0.1177], ["N", 0.5411, 0.4824, 0.7189], ["Zr", 0.3433, 0.7284, 0.2558], ["O", 0.8435, 0.5587, 0.3138], ["Al", 0.2861, 0.6321, 0.9948], ["Al", 0.3841, 0.0831, 0.2809], ["Zr", 0.0141, 0.9727, 0.4239], ["O", 0.0077, 0.9515, 0.8298], ["Al", 0.7193, 0.4695, 0.3542], ["O", 0.6832, 0.269, 0.7866], ["Al", 0.8912, 0.8585, 0.883], ["O", 0.6129, 0.8732, 0.0317], ["O", 0.5209, 0.0383, 0.2069], ["N", 0.6021, 0.517, 0.247], ["O", 0.9139, 0.9236, 0.5621], ["N", 0.3271, 0.3587, 0.1009], ["O", 0.1663, 0.976, 0.5198], ["O", 0.7731, 0.9173, 0.7973], ["Zr", 0.6045, 0.9307, 0.3735], ["O", 0.4631, 0.3028, 0.8802], ["Al", 0.6574, 0.4455, 0.1019], ["Al", 0.9283, 0.5632, 0.851], ["Al", 0.0468, 0.4986, 0.6248], ["Al", 0.9377, 0.0414, 0.1125], ["O", 0.7325, 0.9586, 0.2394], ["N", 0.2982, 0.7454, 0.4383], ["O", 0.7264, 0.065, 0.6431], ["Al", 0.6588, 0.5432, 0.8254], ["Al", 0.0887, 0.669, 0.1652], ["O", 0.7232, 0.7069, 0.1414], ["Al", 0.5444, 0.3221, 0.7444], ["O", 0.8858, 0.7068, 0.8806], ["N", 0.4242, 0.0423, 0.4365], ["Al", 0.6838, 0.1783, 0.5519], ["O", 0.4333, 0.4417, 0.4739], ["O", 0.8625, 0.927, 0.0299], ["O", 0.1717, 0.5678, 0.0727], ["Al", 0.3874, 0.7349, 0.5744], ["Al", 0.9767, 0.531, 0.3853], ["O", 0.5512, 0.2548, 0.5951], ["Al", 0.9554, 0.7556, 0.5704], ["O", 0.6188, 0.109, 0.9967], ["N", 0.2038, 0.2934, 0.8769], ["Zr", 0.9388, 0.3209, 0.0709], ["O", 0.2883, 0.3414, 0.647], ["O", 0.5274, 0.6686, 0.5619], ["Zr", 0.3997, 0.2081, 0.5044], ["O", 0.1965, 0.9918, 0.0382], ["Al", 0.5457, 0.5101, 0.5583], ["O", 0.7579, 0.3159, 0.3457], ["O", 0.6943, 0.7486, 0.3733], ["O", 0.1049, 0.1219, 0.7242], ["Al", 0.5088, 0.7685, 0.977], ["N", 0.0828, 0.561, 0.7723], ["O", 0.0386, 0.7788, 0.4324], ["Al", 0.6204, 0.6789, 0.2572], ["Al", 0.3097, 0.9229, 0.4622], ["O", 0.3043, 0.9245, 0.2869], ["O", 0.8014, 0.7442, 0.6172], ["O", 0.1774, 0.5386, 0.5344], ["Al", 0.7438, 0.8627, 0.1148], ["O", 0.395, 0.1278, 0.0368], ["O", 0.3452, 0.13, 0.6617], ["O", 0.6854, 0.5302, 0.494], ["O", 0.8396, 0.163, 0.1481], ["Al", 0.2013, 0.4635, 0.1864]]}, "structure_after_r2scan": {"lattice_angstrom": [[11.338, -0.007, 0.051], [-0.007, 11.214, -0.311], [0.051, -0.311, 11.273]], "sites_fractional": [["O", 0.3455, 0.5249, 0.892], ["O", 0.668, 0.1123, 0.4152], ["N", 0.9769, 0.4449, 0.9426], ["O", 0.435, 0.2337, 0.3335], ["Al", 0.3309, 0.373, 0.9282], ["O", 0.3271, 0.6646, 0.703], ["Al", 0.1746, 0.699, 0.7607], ["O", 0.6457, 0.8862, 0.5447], ["Al", 0.0073, 0.111, 0.8476], ["O", 0.087, 0.7896, 0.667], ["O", 0.2474, 0.3772, 0.3381], ["O", 0.4173, 0.8916, 0.9663], ["Al", 0.6779, 0.714, 0.5263], ["N", 0.1065, 0.5766, 0.3], ["Al", 0.508, 0.999, 0.0498], ["N", 0.2505, 0.9482, 0.7871], ["Al", 0.0874, 0.4139, 0.8268], ["Al", 0.1189, 0.9518, 0.6985], ["Al", 0.4983, 0.2304, 0.0226], ["Al", 0.7729, 0.9157, 0.637], ["Zr", 0.4402, 0.3902, 0.2483], ["Zr", 0.6853, 0.163, 0.2346], ["Al", 0.4358, 0.5888, 0.7843], ["Al", 0.2118, 0.2171, 0.701], ["O", 0.41, 0.6896, 0.0688], ["Al", 0.2762, 0.4264, 0.4858], ["Zr", 0.2186, 0.1782, 0.0736], ["O", 0.3458, 0.5503, 0.25], ["Al", 0.1557, 0.6698, 0.4347], ["O", 0.8099, 0.4393, 0.1126], ["N", 0.0877, 0.3195, 0.162], ["Al", 0.884, 0.2804, 0.4492], ["O", 0.8046, 0.287, 0.5847], ["N", 0.2256, 0.127, 0.2438], ["Zr", 0.1099, 0.2504, 0.325], ["O", 0.966, 0.6002, 0.5314], ["Al", 0.8423, 0.3287, 0.7442], ["Al", 0.1786, 0.9425, 0.1916], ["O", 0.5251, 0.0354, 0.7809], ["O", 0.1883, 0.7793, 0.17], ["O", 0.894, 0.2178, 0.8541], ["O", 0.2189, 0.7414, 0.9118], ["Al", 0.8415, 0.5931, 0.1575], ["Al", 0.2656, 0.8966, 0.9292], ["N", 0.5847, 0.2948, 0.1477], ["O", 0.9978, 0.3676, 0.6923], ["O", 0.6233, 0.4914, 0.9725], ["N", 0.976, 0.1517, 0.407], ["O", 0.8006, 0.4917, 0.7852], ["O", 0.5102, 0.7905, 0.2716], ["O", 0.0255, 0.9701, 0.2274], ["Al", 0.3859, 0.9966, 0.722], ["Zr", 0.6793, 0.0839, 0.8274], ["O", 0.3933, 0.8878, 0.6022], ["O", 0.9948, 0.3901, 0.4346], ["O", 0.031, 0.1303, 0.0092], ["O", 0.5517, 0.6778, 0.8531], ["O", 0.9538, 0.6776, 0.1121], ["N", 0.5432, 0.4777, 0.7227], ["Zr", 0.3452, 0.7298, 0.254], ["O", 0.844, 0.5548, 0.3105], ["Al", 0.2835, 0.6313, 0.9961], ["Al", 0.3836, 0.0784, 0.286], ["Zr", 0.0173, 0.9785, 0.4272], ["O", 0.9962, 0.9541, 0.8244], ["Al", 0.7196, 0.4689, 0.3545], ["O", 0.692, 0.2693, 0.7951], ["Al", 0.8824, 0.8644, 0.8823], ["O", 0.6151, 0.8705, 0.039], ["O", 0.5207, 0.0375, 0.2104], ["N", 0.6014, 0.5136, 0.2515], ["O", 0.9189, 0.9287, 0.566], ["N", 0.3344, 0.3468, 0.0925], ["O", 0.1689, 0.978, 0.5225], ["O", 0.764, 0.9217, 0.8011], ["Zr", 0.6038, 0.9317, 0.3798], ["O", 0.4648, 0.2946, 0.8832], ["Al", 0.6537, 0.435, 0.1056], ["Al", 0.9294, 0.5729, 0.8537], ["Al", 0.0454, 0.4994, 0.6168], ["Al", 0.9428, 0.04, 0.114], ["O", 0.7316, 0.9576, 0.2456], ["N", 0.3005, 0.7448, 0.4405], ["O", 0.7422, 0.0724, 0.6517], ["Al", 0.6571, 0.543, 0.8366], ["Al", 0.0893, 0.6591, 0.1651], ["O", 0.7258, 0.7015, 0.1443], ["Al", 0.5535, 0.3207, 0.7568], ["O", 0.874, 0.7133, 0.8793], ["N", 0.43, 0.033, 0.4389], ["Al", 0.6932, 0.1776, 0.5601], ["O", 0.4318, 0.4343, 0.4854], ["O", 0.8627, 0.9233, 0.0349], ["O", 0.1813, 0.5557, 0.0778], ["Al", 0.387, 0.7354, 0.578], ["Al", 0.9757, 0.534, 0.3825], ["O", 0.5581, 0.2469, 0.608], ["Al", 0.9577, 0.7616, 0.5674], ["O", 0.6134, 0.1091, 0.9998], ["N", 0.2069, 0.3071, 0.8444], ["Zr", 0.9392, 0.316, 0.0425], ["O", 0.2433, 0.2929, 0.5587], ["O", 0.5275, 0.669, 0.5702], ["Zr", 0.4138, 0.1999, 0.5134], ["O", 0.1995, 0.981, 0.046], ["Al", 0.5477, 0.5089, 0.564], ["O", 0.7616, 0.3153, 0.3496], ["O", 0.6916, 0.7477, 0.3779], ["O", 0.0913, 0.1171, 0.7138], ["Al", 0.5113, 0.7674, 0.9804], ["N", 0.0789, 0.5683, 0.7674], ["O", 0.0409, 0.7822, 0.4301], ["Al", 0.6205, 0.6765, 0.2589], ["Al", 0.3101, 0.9196, 0.4661], ["O", 0.3003, 0.9254, 0.291], ["O", 0.8038, 0.7513, 0.6141], ["O", 0.181, 0.5401, 0.5344], ["Al", 0.746, 0.8578, 0.1189], ["O", 0.3929, 0.1167, 0.0404], ["O", 0.3446, 0.1379, 0.6687], ["O", 0.6853, 0.5317, 0.4969], ["O", 0.8409, 0.159, 0.1469], ["Al", 0.203, 0.4578, 0.201]]}, "run_times": ["r²SCAN and HSE06 on the channel's crystal in our DFT code (8 atoms): 8 s on 16 vCPUs (Intel Xeon).", "melt, quench and vibrations of the glass with PET-MAD, 6 runs (123 atoms): 2,378 to 3,156 s each on 4 vCPUs (AMD EPYC).", "r²SCAN relaxation of the glass in our DFT code, 6 runs (123 atoms): 131 to 449 s each on 16 vCPUs (Intel Xeon).", "levels of the glass in our DFT code, once with HSE06 and twice with dielectric-dependent PBE0, 6 runs (123 atoms): 229 to 323 s each on 16 vCPUs (Intel Xeon).", "melt and quench of the insulator on the channel with PET-MAD, 10 runs (292 atoms): 984 to 1,915 s each on 16 vCPUs (AMD EPYC, Intel Xeon).", "r²SCAN relaxation of the stack in our DFT code, 10 runs (388 atoms): 193 to 281 s each on 16 vCPUs (Intel Xeon)."]}